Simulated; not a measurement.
{"formula": "GaO(OH)", "space_group": "Pmn2_1", "property": "lattice thermal conductivity", "of": {"temperature_K": 600}, "method": {"name": "the phonons' Boltzmann equation with three-phonon, four-phonon and isotope scattering, and wave-like tunnelling between branches, on forces from r²SCAN", "program": "The DFT code, phono3py 4.13 and FourPhonon 1.3, with our own scripts for the force constants", "known_error": "In our test of r²SCAN near 300 K on 44 crystals that are bonded in three dimensions, it lay typically 13% above single crystals' measured values and 50% above polycrystals', and one in ten was off by a factor of 2. None of those was a metal or a magnet, or held hydrogen."}, "notes": ["The crystal is taken as perfectly ordered, and any mixing of its elements on one kind of site, as in a solid solution, would usually lower the conductivity, and greatly if their masses differ widely.", "The conductivity is a mean over directions, for the perfect lattice as it is at 0 K, whether or not that survives to this temperature.", "The force constants were fitted to the forces in 178 randomly displaced supercells, with Born charges found by perturbation theory with r²SCAN.", "The strongest bonds set the cubic forces' share, which says little of a loosely held atom.", "The carriers' medians are weighted by the heat that each mode carries, and that of the free path needn't be the product of the other two. These medians follow whichever modes still carry the heat, so more scattering can raise them.", "Branches are counted from the lowest at each wavevector.", "The phonons' mesh has 1,215 wavevectors, and a listed mode's share of the heat is that of all its equivalent wavevectors together. The modes nearest Γ also stand for the longer waves that the mesh misses, so their shares, and those of the lowest frequencies, depend on the mesh.", "Tunnelling between branches is in the conductivity, and is left out of the shares of the heat and of the medians.", "Hydrogen's zero-point motion is large, and its effect on the force constants is left out. In our test, r²SCAN gave LiH 1.5 times its measured conductivity, and NaH 3 times a pressed pellet's.", "An element's sites are numbered in the order in which the structure lists them.", "Wavevectors q are in the reciprocal axes of the conventional cell.", "The remaining notes are on the crystal's structure and ground state.", "A real form can lie above another if it is made at high pressure or temperature. DFT can also misrank two forms, as r²SCAN puts rutile above anatase, and hcp Co above bcc.", "The gap in r²SCAN is typically 20 to 30% too narrow, by our tests."], "values": {"conductivity_W_per_m_K": 5.8, "conductivity_by_axis_W_per_m_K": {"a": 7.8, "b": 4.6, "c": 4.9}, "isotopically_pure_conductivity_W_per_m_K": 5.8, "conductivity_in_100_nm_grains_W_per_m_K": 4.7, "conductivity_by_axis_within_one_100_nm_grain_W_per_m_K": {"a": 6.4, "b": 3.7, "c": 4.0}, "frequency_below_which_heat_is_carried_in_100_nm_grains_cm-1": {"50%": 127, "90%": 360}, "percent_of_heat_by_the_lowest_three_branches_in_100_nm_grains": 67, "lattice_thermal_diffusivity_mm2_per_s": 1.4, "isochoric_heat_capacity_MJ_per_m3_K": 4.12, "heat_carriers": {"median_free_path_nm": 11, "median_speed_km_per_s": 3.8, "median_lifetime_ps": 2.6, "percent_of_heat_capacity_that_carries_half_the_heat": 1.2}, "frequency_below_which_heat_is_carried_cm-1": {"50%": 104, "90%": 321}, "percent_of_heat_by_frequency_cm-1": {"0 to 50": 15, "50 to 100": 34, "100 to 150": 19, "150 to 200": 11, "200 to 250": 6, "250 to 300": 5, "300 to 350": 2, "350 to 400": 3, "400 to 450": 2, "over 450": 4}, "percent_of_heat_by_branch": {"1": 23, "2": 25, "3": 25, "4": 7, "5": 6, "6": 3, "7 to 24": 11}, "modes_that_carry_the_most_heat": [{"branch": 3, "at": "q = (1/15, 0, 0)", "equivalent_wavevectors": 2, "frequency_cm-1": 61, "speed_km_per_s": 7.9, "lifetime_ps": 18, "percent_of_heat": 4.0}, {"branch": 2, "at": "q = (0, 1/9, 1/9)", "equivalent_wavevectors": 4, "frequency_cm-1": 49, "speed_km_per_s": 4.2, "lifetime_ps": 22, "percent_of_heat": 2.5}, {"branch": 3, "at": "q = (1/15, 0, 1/9)", "equivalent_wavevectors": 4, "frequency_cm-1": 79, "speed_km_per_s": 7.2, "lifetime_ps": 7.5, "percent_of_heat": 2.4}, {"branch": 2, "at": "q = (1/15, 0, 0)", "equivalent_wavevectors": 2, "frequency_cm-1": 29, "speed_km_per_s": 3.9, "lifetime_ps": 44, "percent_of_heat": 2.4}, {"branch": 1, "at": "q = (1/15, 1/9, 1/9)", "equivalent_wavevectors": 8, "frequency_cm-1": 56, "speed_km_per_s": 3.9, "lifetime_ps": 11, "percent_of_heat": 1.9}, {"branch": 3, "at": "q = (1/15, 1/9, 0)", "equivalent_wavevectors": 4, "frequency_cm-1": 80, "speed_km_per_s": 6.9, "lifetime_ps": 5.5, "percent_of_heat": 1.7}, {"branch": 3, "at": "q = (0, 0, 1/9)", "equivalent_wavevectors": 2, "frequency_cm-1": 57, "speed_km_per_s": 7.3, "lifetime_ps": 9.0, "percent_of_heat": 1.7}, {"branch": 2, "at": "q = (1/15, 1/9, 1/9)", "equivalent_wavevectors": 8, "frequency_cm-1": 62, "speed_km_per_s": 4.5, "lifetime_ps": 6.8, "percent_of_heat": 1.6}], "heat_capacity_weighted_anharmonic_linewidth_percent_of_frequency": 3.9, "cubic_forces_at_classical_thermal_displacements_percent_of_harmonic": 22, "four_phonon_percent_of_heat_carrying_phonons_scattering": 9, "tunnelling_percent_of_conductivity": 8}, "structure": {"cell": {"a": 2.958, "b": 4.346, "c": 4.905}, "sites": [["Ga", "2a", 0, 0.2216, 0], ["O", "2a", 0, 0.0068, 0.3473], ["O", "2a", 0, 0.4983, 0.642], ["H", "2a", 0, 0.3117, 0.5184]], "relaxed_in": "r²SCAN", "starting_structure": "a calculated one from the Materials Project"}, "ground_state": {"method": "r²SCAN", "program": "dft", "energy_above_hull_meV_per_atom": 14, "magnetic_order": "none"}, "notes_on_the_results": {"notes": ["The conductivity would be 11% higher without four-phonon scattering, and 1% lower in the relaxation-time approximation.", "Our own correction for the longest sound waves, which phono3py's mesh samples poorly, gives 12% of the conductivity.", "The grains' walls are taken to scatter every phonon. The conductivity in grains includes 0.45 W/(m K) of tunnelling, which was calculated again with the walls' scattering added to the modes' widths. The values by axis within one grain include tunnelling.", "Tunnelling isn't calculated again for the mean values without four-phonon scattering and with one isotope of each element, but is held at 0.45 W/(m K).", "By the fitted force constants, the lowest optical mode at Γ is 159 cm⁻¹, moving the atoms mostly along a, with 90% of its kinetic energy on Ga; and the lowest mode of the waves that double the cell, at q = (0, 1/2, 0), is 113 cm⁻¹, moving the atoms mostly along a, with 83% of its kinetic energy on Ga and 17% on O (16% on O1). A mode can be low because its atoms are heavy, so these shares needn't show which atom is held most loosely.", "A separate calculation of its harmonic spectrum, by frozen waves, found no imaginary mode at its own wavevectors.", "The remaining notes are on the crystal's structure and ground state.", "The crystal lies 14 meV per atom above another structure of this formula, a measured one (COD 2106422) in space group Pnma."]}, "run_times": {"this_property": ["Drawing of randomly displaced supercells: 2 s on 4 vCPUs (Intel Xeon).", "r²SCAN single point, 182 runs: from 3 s (24 atoms, 18 k-points) to 36 s (40 atoms, 3×3×3 k-mesh) on 4 vCPUs, summing to 26 min.", "r²SCAN DFPT permittivity and Born charges with their ground state (8 atoms, 144 k-points, further k-points of its own for the field's response): 10 s on 4 vCPUs (Intel Xeon 6975P-C).", "phono3py and FourPhonon, phonon Boltzmann transport with three-phonon scattering and randomly sampled four-phonon processes, after a fit of force constants to given forces (8 atoms, 1,215 three-phonon q-points): 2.9 min on 16 vCPUs (Intel Xeon).", "Together these used 2.6 vCPU-hours."]}}